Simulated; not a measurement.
{"film": "amorphous LaAlO₃", "guest": "Na", "charge": "+1", "method": "Plane-wave PAW DFT in our DFT code, at Γ, in fixed periodic cells with one added atom of the guest. Many starts were proposed by a learned potential, and r²SCAN found every structure here, with a cutoff of 330 eV, coarse grids and a held total spin. Energies are single points at those structures, with a free spin and the program's search for lower electronic states, in r²SCAN, r²SCAN+rVV10 and PBEsol at 570 eV, and in HSE06 and DD-PBE0 at 510 eV. (The cutoffs are smooth, and the program's warnings quote their upper ends, 10% higher.) Another method may prefer another site, spin or path than r²SCAN's. DD-PBE0 is PBE0 with 1/ε∞ of exact exchange, here 0.29. A full shell with a wide gap was tested for a magnetic state only in r²SCAN. There is no spin–orbit coupling, and no thermal or zero-point term. A cell's highest filled and lowest empty Kohn–Sham levels are given where they lie at the guest, shifted for its images, which can put them outside the gap.", "cells": "The film is modelled by 6 periodic cells, with no surface, which were chosen from 8 for a low energy and a wide gap. First the learned potential PET-MAD-S 1.6 quenched them from the melt at a median rate of about 60 K/ps, with springs to keep hot anions from pairing. r²SCAN, in an earlier build of our DFT code, then aged each by keeping whichever of over 100 local disturbances lowered it, and r²SCAN+rVV10 relaxed it to zero stress. This record uses 2 of them.", "check_against_measurements": "This film and charge haven't been checked. In the method's main check, which it missed, singly charged ions' barriers in SiO₂ and As₂Se₃ were about a quarter too low. Six looser comparisons were from 56% too low to 31% too high, and four disputed or doubtful measurements were missed by factors of 2 to 9.", "known_errors": "Cells' barriers scatter by a median 21% of their mean. A missed chain leaves a barrier too high, and a missed site too low. Searched twice as hard from another seed, 11 barriers under 2.8 eV moved by a mean of 7% (37% at worst). Higher ones are usually too high: 11 moved by a mean of 12% (39% at worst), mostly downwards. The RPA, at r²SCAN's structures, differed from 113 full shells' barriers by a mean of 4%, and VASP's r²SCAN from 14 barriers by 1%. In cells four times as large, 9 barriers at charge +1 moved by a mean of 1.4%, and 3 other saddles weren't found again. Real films have rarer and deeper traps, and other defects, than a few small cells do.", "film_alone": {"atoms_in_a_cell": {"Al": 21, "La": 21, "O": 63}, "density_g_per_cm3": 4.99, "r²SCAN_permittivity_at_Γ_as_a_median_of_three_cells": {"static": 16.14, "optical": 3.48}, "gap_at_Γ_eV": {"r²SCAN": 4.15, "r²SCAN+rVV10": 4.06, "PBEsol": 3.61, "HSE06": 5.2, "DD-PBE0": 6.3}}, "definitions": "A cell's barrier is the highest top on the lowest chain of hops found that takes the guest from its lowest site to a site at least 10 Å away, and counts from the lowest site. The search, in r²SCAN, pulled the guest from the low sites in many directions, ran elastic bands between some of them, converged the saddles that mattered, and relaxed to both sides of each. The other methods were run only at the first site and r²SCAN's one or two highest tops, so they can miss their own highest. It's that atom's own barrier, with no field and no other defect. The charge is the whole cell's, and the barrier has no correction for its images. The film's strain energy is that of its atoms as they stand, with the guest taken away, over the untouched film. Its lasting change compares the last site with the first, each emptied and relaxed. Two of the film's atoms count as bonded up to 0.33 Å over their covalent radii's sum, unless both are Si, Ge, B or P and they share two or more N, O or C neighbours. A bond is listed as broken or made only if their distance also changes by over 0.5 Å, and a metal's contacts with metals, Si or Ge aren't listed.", "this_charge's_mean_energy_over_the_stablest_at_mid-gap_eV": {"r²SCAN": 0.0, "HSE06": 0.0}, "mean_barrier_eV": {"r²SCAN": 1.9, "r²SCAN+rVV10": 1.9, "PBEsol": 1.79, "HSE06": 1.9, "DD-PBE0": 1.9}, "methods_spread_percent_of_r²SCAN's": 6, "methods_agree_on_the_cells'_order": true, "rates": {"about": "log₁₀ of the rate a second of such a move, from each method's mean barrier, with an assumed prefactor of 10¹³ a second, no field, and the film and the charge unchanged. An error of 0.2 eV is 1.5 powers of ten at 400 °C.", "100 °C": {"r²SCAN": -12.7, "r²SCAN+rVV10": -12.7, "PBEsol": -11.2, "HSE06": -12.7, "DD-PBE0": -12.7, "r²SCAN's_slowest_and_fastest_cells": [-16.9, -8.4]}, "400 °C": {"r²SCAN": -1.2, "r²SCAN+rVV10": -1.2, "PBEsol": -0.4, "HSE06": -1.2, "DD-PBE0": -1.2, "r²SCAN's_slowest_and_fastest_cells": [-3.6, 1.1]}}, "by_cell": {"cell 1": {"search": "149 pulls and 8 bands met 51 sites and 18 converged saddles, in 8,116 force calls, of which the last 3,775 gained little or nothing.", "barrier_eV": {"r²SCAN": 2.21, "r²SCAN+rVV10": 2.21, "PBEsol": 2.09, "HSE06": 2.2, "DD-PBE0": 2.19, "RPA on r²SCAN's orbitals, at Γ only, with a screening cutoff of 400 eV": 2.25}, "r²SCAN": {"lowest_site": {"film's_bonds_changed": "none", "neighbours_Å": "O 2.28, O 2.31, O 2.42, O 2.43, O 2.59, O 2.83, La 3.11", "guest's_Bader_charge_e": 0.86, "cell's_moment_μB": 0, "film's_strain_energy_eV": 0.77, "atoms_within_3.6_Å_of_the_guest_xyz": "O 1.47 0.85 -1.53; O -1.42 1.79 0.33; O 0.49 -2.37 0.02; O 0.89 1.01 2.03; O -2.21 -1.33 -0.27; O -1.21 0.42 -2.52; Al 0.14 1.55 -2.46; Al -1.97 -1.03 -1.98; La -2.58 0.22 1.66; La 2.66 -1.47 0.66; Al 0.58 -0.19 3.28; O -0.98 -1.01 3.09; O -0.86 -2.33 -2.55; Al 0.16 -3.27 -1.41"}, "highest_top": {"distance_from_the_lowest_site_Å": 7.1, "film's_bonds_changed_since_then": {"broken": {"Al–O": 1, "La–O": 2}, "made": {"La–O": 2}}, "neighbours_Å": "O 1.99, O 2.15, O 2.20, Al 2.56, Al 2.58, O 2.76, O 2.81", "guest's_Bader_charge_e": 0.84, "cell's_moment_μB": 0, "film's_strain_energy_eV": 1.8, "atoms_within_3.6_Å_of_the_guest_xyz": "O 1.64 -0.11 1.12; O -1.96 0.39 -0.79; O 0.28 -1.03 -1.93; Al -1.48 -1.06 -1.80; Al -1.20 2.10 -0.90; O 0.43 2.21 -1.59; O -0.93 2.53 0.81; La 0.18 0.53 2.84; O -2.12 0.29 2.28; La 2.24 0.69 -2.26; La 2.36 -2.55 -0.44; O -2.24 -2.46 -1.11; Al -3.55 0.27 0.14"}, "hops": [{"top_eV": 2.08, "neighbours_at_the_top_Å": "O 2.16, O 2.17, O 2.29, O 2.52, Al 2.58, O 2.64, La 2.91, La 2.98, La 3.26", "next_site_eV": 0.28, "neighbours_there_Å": "O 2.33, O 2.39, O 2.43, O 2.59, O 2.63, O 2.69, O 2.71, La 3.02", "guest_moves_Å": 8.7, "film's_largest_move_Å": 0.6, "lesser_sites_passed": 4}, {"top_eV": 2.21, "neighbours_at_the_top_Å": "O 1.99, O 2.15, O 2.20, Al 2.56, Al 2.58, O 2.76, O 2.81", "next_site_eV": 0.28, "neighbours_there_Å": "O 2.35, O 2.35, O 2.42, O 2.59, O 2.61, O 2.64, O 2.79, La 3.10", "guest_moves_Å": 6.5, "film's_largest_move_Å": 0.5}, {"top_eV": 1.45, "neighbours_at_the_top_Å": "O 2.42, O 2.47, O 2.50, O 2.59, O 2.63, O 2.69, Al 2.80, O 2.85, La 3.12", "next_site_eV": 0.18, "neighbours_there_Å": "O 2.28, O 2.31, O 2.36, O 2.42, O 2.49, O 2.67", "guest_moves_Å": 2.4, "film's_largest_move_Å": 2.3, "lesser_sites_passed": 1}, {"top_eV": 2.17, "neighbours_at_the_top_Å": "O 2.09, O 2.18, O 2.20, O 2.31, O 2.32, Al 2.43, Al 2.46, La 2.81", "next_site_eV": 0.62, "neighbours_there_Å": "O 2.17, O 2.34, O 2.35, O 2.54, O 2.60", "guest_moves_Å": 4.5, "film's_largest_move_Å": 0.8}], "film's_bonds_changed_at_the_end": {"broken": {"Al–O": 2, "La–O": 3}, "made": {"Al–O": 1, "La–O": 6}}, "lasting_change_in_the_film_eV": 0.47}}, "cell 2": {"search": "167 pulls and 8 bands met 49 sites and 18 converged saddles, in 6,343 force calls, of which the last 3,556 gained little or nothing.", "barrier_eV": {"r²SCAN": 1.58, "r²SCAN+rVV10": 1.58, "PBEsol": 1.49, "HSE06": 1.6, "DD-PBE0": 1.61}, "r²SCAN": {"lowest_site": {"film's_bonds_changed": {"broken": {"La–O": 1}, "made": {"La–O": 1}}, "neighbours_Å": "O 2.21, O 2.21, O 2.26, O 2.34, Al 2.61, O 2.84", "guest's_Bader_charge_e": 0.85, "cell's_moment_μB": 0, "film's_strain_energy_eV": 0.89, "atoms_within_3.6_Å_of_the_guest_xyz": "O -1.08 -0.38 -1.89; O 1.92 0.86 -0.70; O 1.42 -1.35 1.13; O -0.37 1.87 1.36; Al -1.94 1.12 1.35; Al 2.63 -0.58 0.04; O -2.06 -0.57 1.87; O -2.66 1.25 -0.21; La 0.76 3.23 -0.15; La -2.88 -1.55 -0.58; Al -0.40 -1.04 -3.36; La 0.81 -3.45 -0.28; Al 1.61 -1.33 2.89"}, "highest_top": {"distance_from_the_lowest_site_Å": 4.2, "film's_bonds_changed_since_then": {"broken": {"La–O": 2}, "made": {"La–O": 2}}, "neighbours_Å": "O 2.10, O 2.16, O 2.26, O 2.48, O 2.64, La 2.86", "guest's_Bader_charge_e": 0.84, "cell's_moment_μB": 0, "highest_filled_level": {"over_the_film's_valence_edge_eV": 0.07, "share_on_the_guest": 0.01}, "film's_strain_energy_eV": 1.91, "atoms_within_3.6_Å_of_the_guest_xyz": "O -1.65 -0.70 1.09; O 1.27 -0.17 -1.74; O 1.99 0.69 0.83; O -0.96 -1.92 -1.24; Al 2.54 -0.28 -0.49; O -1.19 2.17 -0.93; Al 0.27 -1.42 -2.42; La 0.64 2.66 0.84; Al -1.76 -2.28 0.32; La -2.90 0.48 -0.64; O 2.83 -1.94 0.08; La -0.69 -1.28 3.15; O 0.03 1.93 2.91"}, "hops": [{"top_eV": 1.58, "neighbours_at_the_top_Å": "O 2.10, O 2.16, O 2.26, O 2.48, O 2.64, La 2.86", "next_site_eV": 0.79, "neighbours_there_Å": "O 2.18, O 2.26, O 2.28, O 2.31, O 2.43, La 3.00", "guest_moves_Å": 6.5, "film's_largest_move_Å": 0.8, "lesser_sites_passed": 4}, {"top_eV": 1.5, "neighbours_at_the_top_Å": "O 2.09, O 2.29, O 2.44, O 2.45, Al 2.52, O 2.61, La 3.09", "next_site_eV": 0.3, "neighbours_there_Å": "O 2.08, O 2.34, O 2.37, O 2.47, Al 2.56, O 2.58", "guest_moves_Å": 5.1, "film's_largest_move_Å": 0.8}, {"top_eV": 0.62, "neighbours_at_the_top_Å": "O 2.09, O 2.14, O 2.39, O 2.59, O 2.88", "next_site_eV": 0.0, "neighbours_there_Å": "O 2.21, O 2.21, O 2.26, O 2.34, Al 2.61, O 2.84", "guest_moves_Å": 2.6, "film's_largest_move_Å": 0.8}], "film's_bonds_changed_at_the_end": "none", "lasting_change_in_the_film_eV": 0.0}}}, "run_times": ["further relaxations at one charge, in r²SCAN at the searches' cutoff, in our DFT code, 2 runs (106 atoms): 907 to 1,293 s each on 8 vCPUs (AMD EPYC).", "a stretch of the search for hops, in r²SCAN at the searches' cutoff, in our DFT code, 6 runs (106 atoms): 4,343 to 7,505 s each on 8 vCPUs (AMD EPYC).", "bands that could complete a lower chain, in r²SCAN at the searches' cutoff, in our DFT code (106 atoms): 39 s on one H100.", "single points in r²SCAN, with the search for lower states, in our DFT code, 6 runs (105 to 106 atoms): 66 to 419 s each on 8 vCPUs (AMD EPYC).", "single points in r²SCAN, then r²SCAN+rVV10, then PBEsol, with the search for lower states, in our DFT code, 6 runs (106 atoms): 104 to 130 s each on 8 vCPUs (AMD EPYC).", "single points in HSE06, then DD-PBE0, with the search for lower states, in our DFT code, 6 runs (106 atoms): 14 to 17 s each on one H200.", "relaxations of the film with the guest taken out, in r²SCAN at the searches' cutoff, in our DFT code, 2 runs (105 atoms): 323 to 424 s each on 4 vCPUs (AMD EPYC).", "single point with r²SCAN, then the RPA, in our DFT code, 3 runs (106 atoms): 40 to 42 s each on one H200."]}